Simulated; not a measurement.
{"formula": "Ba3SnTe4", "space_group": "P4/mmm", "property": "orbital make-up of the electronic states", "method": {"name": "r²SCAN+rVV10, with Löwdin's projections of the states", "program": "our DFT code", "known_error": "In our tests on 61 crystals, our DFT code and VASP agreed within 0.05 eV on a centre and 1 point on a share nine times in ten, but another choice of orbitals often changes a share by 10 to 60% of itself, and typically moves a centre by 0.1 eV, or by 0.3 for an early metal's d and 0.7 for a metal's p."}, "notes": ["Our DFT code projects the states on free atoms' orbitals, made orthogonal by Löwdin's method, and our own script averages over energy, so counts and shares are approximate.", "A shell's centre is the mean energy of the middle 80% of its filled states, over all its element's atoms, and its marks are the means around their 10% and 90% points. Its count includes its share of the bonds, so a formally empty shell has one too.", "Energies are from the valence-band top, and states are counted down to −17 eV. A shell may have gaps between its marks, so its centre is a mean and needn't be a level. Weight in a distant band can pull a mark far out, and the centre too.", "The shares of the highest filled and the lowest empty state are means over any states that are degenerate with them. Those within 0.3 eV can differ, since a flatter band nearby can outweigh that state.", "The rest of the states lies in shells that aren't named, such as most elements' outer s, or in no orbital, as between the atoms. Most metals' empty p shells aren't projected on, so their neighbours' counts and shares take in part of that weight.", "The empty d shell of Ba is projected on for the shares, and not for the counts.", "The d shell of Ba is wide enough to take in part of the neighbours' states, so its weight in the filled states can be too high.", "These states are calculated without spin–orbit coupling, which would split Ba 5p, Sn 5p and Te 5p.", "The remaining notes are on the crystal's structure and ground state.", "Without spin–orbit coupling, a narrow gap in r²SCAN+rVV10 of a compound of Sb, Te, Hg or Tl can be too wide as well as too narrow.", "With spin–orbit coupling a gap in r²SCAN+rVV10 is usually too narrow, so it needn't be nearer the real one than the gap without."], "structure": {"cell": {"a": 4.863, "c": 13.746}, "sites": [["Ba", "1a", 0, 0, 0], ["Ba", "2h", 0.5, 0.5, 0.2551], ["Sn", "1b", 0, 0, 0.5], ["Te", "1c", 0.5, 0.5, 0], ["Te", "1d", 0.5, 0.5, 0.5], ["Te", "2g", 0, 0, 0.2601]], "relaxed_in": "r²SCAN+rVV10", "starting_structure": "a calculated one from the Alexandria database"}, "values": {"filled_shells": {"Ba 5p": {"electrons_per_atom": 6.0, "centre_eV": -12.83, "lower_mark_eV": -13.1, "upper_mark_eV": -12.2}, "Sn 5s": {"electrons_per_atom": 1.9, "centre_eV": -5.87, "lower_mark_eV": -7.5, "upper_mark_eV": -1.2}, "Sn 5p": {"electrons_per_atom": 1.8, "centre_eV": null, "lower_mark_eV": null, "upper_mark_eV": -1.2}, "Te 5s": {"electrons_per_atom": 1.8, "centre_eV": -9.84, "lower_mark_eV": -11.0, "upper_mark_eV": -9.4}, "Te 5p": {"electrons_per_atom": 5.2, "centre_eV": -1.41, "lower_mark_eV": -2.6, "upper_mark_eV": -0.7}}, "shares_within_0.3_eV_of_the_valence_band_top_percent": {"Te 5p": 63, "Sn 5s": 20, "Ba 5d": 11, "Sn 5p": 5, "the rest": 1}, "shares_within_0.3_eV_of_the_conduction_band_bottom_percent": {"Sn 5p": 80, "Te 5s": 8, "Te 5p": 8, "Ba 5d": 1, "Sn 5s": 1, "the rest": 3}, "shares_of_the_highest_filled_state_percent": {"Te 5p": 62, "Sn 5s": 25, "Ba 5d": 12, "the rest": 1}, "shares_of_the_lowest_empty_state_percent": {"Sn 5p": 84, "Te 5s": 10, "Te 5p": 2, "the rest": 4}}, "ground_state": {"method": "r²SCAN+rVV10", "program": "our DFT code", "energy_above_hull_meV_per_atom": 59, "magnetic_order": "none"}, "notes_on_the_results": {"notes": ["Part of Sn 5p lies far down, among the s bands, which pull its lower mark down to −7.5 eV, and can pull its centre too, which comes out at −2.44 eV, so neither is given as a value.", "The highest energy at which Ba 5p holds most of the states is −12.60 eV, and the next band begins 2.00 eV above that."]}, "run_times": {"this_property": ["Our DFT code, r²SCAN+rVV10 single point with density of states, 2 runs (8 atoms, 75 k-points, 576-point k-mesh for the density of states): 14 to 19 s each on 16 vCPUs (AMD EPYC).", "Of these, the runs added for the analysis of the shells (methods run: r²SCAN+rVV10) used 5.1 vCPU-minutes.", "Of these, the runs added for the analysis of the band edges (methods run: r²SCAN+rVV10) used 3.7 vCPU-minutes.", "A calculation may also rest on runs that weren't added for it."]}}